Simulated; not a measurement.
{"formula": "Hf5O2N5", "space_group": "C2/m", "property": "orbital make-up of the electronic states", "method": {"name": "r²SCAN, with Löwdin's projections of the states", "program": "our DFT code", "known_error": "In our tests on 61 crystals, our DFT code and VASP agreed within 0.05 eV on a centre and 1 point on a share nine times in ten, but another choice of orbitals often changes a share by 10 to 60% of itself, and typically moves a centre by 0.1 eV, or by 0.3 for an early metal's d and 0.7 for a metal's p."}, "notes": ["Our DFT code projects the states on free atoms' orbitals, made orthogonal by Löwdin's method, and our own script averages over energy, so counts and shares are approximate.", "A shell's centre is the mean energy of the middle 80% of its filled states, over all its element's atoms, and its marks are the means around their 10% and 90% points. Its count includes its share of the bonds, so a formally empty shell has one too.", "What a shell has below the lowest energy that is counted, as in the 2s bands of N, O and F, is left out, so its count can be short.", "Energies are from the Fermi level, and states are counted down to −12 eV. A shell may have gaps between its marks, so its centre is a mean and needn't be a level. Weight in a distant band can pull a mark far out, and the centre too.", "Densities of states are of both spins, and are converged to about 5%, except beside narrow peaks and in dips. Those at the Fermi level are averaged over about 0.1 eV, so beside a steep edge they take in its tail.", "The rest of the states lies in shells that aren't named, such as most elements' outer s, or in no orbital, as between the atoms. Most metals' empty p shells aren't projected on, so their neighbours' counts and shares take in part of that weight.", "These states are calculated without spin–orbit coupling, which would split Hf 5d."], "structure": {"cell": {"a": 10.386, "b": 3.06, "c": 9.094, "beta": 105.5}, "sites": [["Hf", "2a", 0, 0, 0], ["Hf", "4i", 0.1126, 0, 0.4234], ["Hf", "4i", 0.2965, 0, 0.1903], ["O", "4i", 0.045, 0, 0.7872], ["N", "2d", 0, 0.5, 0.5], ["N", "4i", 0.2626, 0, 0.6469], ["N", "4i", 0.3436, 0, 0.9471]], "relaxed_in": "r²SCAN", "starting_structure": "a calculated one from the Materials Project"}, "values": {"filled_shells": {"Hf 5d": {"electrons_per_atom": 2.0, "centre_eV": -5.24, "lower_mark_eV": -7.5, "upper_mark_eV": -2.2}, "O 2p": {"electrons_per_atom": 4.9, "centre_eV": -6.48, "lower_mark_eV": -7.8, "upper_mark_eV": -4.1}, "N 2p": {"electrons_per_atom": 4.2, "centre_eV": -4.52, "lower_mark_eV": -6.7, "upper_mark_eV": -2.8}}, "states_at_the_fermi_level_per_eV_per_atom": 0.077, "mean_states_per_eV_per_atom_in_ranges_from_the_fermi_level": {"−1.5 to 0 eV": 0.053, "−0.3 to 0 eV": 0.075, "0 to 0.3 eV": 0.12, "0 to 1.5 eV": 0.21}, "shares_at_the_fermi_level_percent": {"Hf 5d": 74, "N 2p": 20, "O 2p": 2, "the rest": 3}, "states_at_the_fermi_level_per_eV_per_atom_of_its_element": {"Hf 5d": 0.14, "O 2p": 0.01, "N 2p": 0.037}}, "ground_state": {"method": "r²SCAN", "program": "our DFT code", "energy_above_hull_meV_per_atom": 60, "magnetic_order": "none"}, "notes_on_the_results": {"notes": ["Within 1.5 eV of the Fermi level the density of states, per eV and atom and averaged over about 0.1 eV, is highest (0.29) at +0.95 eV. Within 1.5 eV of the Fermi level it is lowest (0.018) at the lower end of that range.", "The remaining notes are on the crystal's structure and ground state.", "An estimate puts this formula's other structure higher. It rests on a stored DFT result in VASP's r²SCAN, shifted by a fit to the scale of our DFT code's r²SCAN. Only the shift depends on a structure that a learned potential relaxed."]}, "run_times": {"this_property": ["Our DFT code, r²SCAN single point with density of states (12 atoms, 576 k-points, 3,872-point k-mesh for the density of states): 70 s on 16 vCPUs (AMD EPYC)."]}}